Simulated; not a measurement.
{"formula": "Rb4LaU3Te8", "space_group": "R-3m", "property": "refractive index and optical absorption", "method": {"name": "r²SCAN+rVV10 by independent particles, moved to HSE06's gap, without excitons, local fields, phonons or spin–orbit coupling", "program": "dft", "known_error": "In our test on PbTe, whose gap spin–orbit coupling nearly closes, this method falsely made it a solar cell of 28% efficiency."}, "notes": ["Spin–orbit coupling, which is left out, splits a partly filled f shell, and may change the gap and this spectrum markedly.", "The onsets share the error of HSE06's gap. We have no test on such magnets, and in our tests on four magnetic dioxides of actinides HSE06 missed the measured gap by 0.3 eV on average.", "The remaining notes are on the crystal's structure and ground state.", "A partly filled 5f shell has several states in r²SCAN, and a calculation can end in one that is up to 0.1 eV per atom above the lowest, with another gap and another ranking of the magnetic orders.", "The ground state's moments on uranium are the spins alone, without the orbital moments that spin–orbit coupling brings. The real moments on uranium, and their order, may be quite different, or they may vanish.", "With spin–orbit coupling a gap in r²SCAN+rVV10 is usually too narrow, so it needn't be nearer the real one than the gap without.", "r²SCAN+rVV10 can choose the wrong magnetic order, or give one to a crystal that really has none."], "caution": "Some of these results are doubtful; see the notes after them.", "values": {"refractive_index_at_long_wavelengths": 2.62, "electronic_permittivity": 6.86, "refractive_index_at_589_nm": 2.26, "refractive_index_at_589_nm_by_polarisation": {"across c": 2.22, "along c": 2.36}, "birefringence_at_long_wavelengths": 0.473, "birefringence_at_589_nm": 0.184, "abbe_number": null, "onset_of_direct_absorption_at_1_per_μm_eV": 1.05, "onset_above_band_gap_eV": 0.0, "onset_of_direct_absorption_at_10_per_μm_eV": 1.42, "direct_absorption_at_589_nm_per_μm": 8.2, "efficiency_of_an_ideal_solar_cell_0.5_μm_thick_by_direct_absorption_percent": 31.1}, "structure": {"cell": {"a": 9.285, "c": 25.308}, "sites": [["Rb", "3a", 0, 0, 0], ["Rb", "9e", 0.5, 0, 0], ["La", "3b", 0, 0, 0.5], ["U", "9d", 0.5, 0, 0.5], ["Te", "6c", 0, 0, 0.2356], ["Te", "18h", 0.1648, 0.8352, 0.0971]], "relaxed_in": "r²SCAN+rVV10", "starting_structure": "a calculated one from the Alexandria database"}, "ground_state": {"method": "r²SCAN+rVV10", "program": "dft", "energy_above_hull_meV_per_atom": 0, "magnetic_order": "ferromagnetic", "kind_of_order_is_decided_in_this_method": false}, "notes_on_the_results": {"notes": ["Spin–orbit coupling takes much of r²SCAN+rVV10's gap, so this spectrum, which lacks it, may be far from the real one.", "Every transition is moved up by 0.83 eV, which makes the least direct gap 1.05 eV, as in HSE06. That is also its band gap. The calculated cell is nearly 4 copies of a smaller one, whose bands it folds together, so the least direct gap here may be an indirect gap of that smaller cell.", "The transition across r²SCAN+rVV10's least direct gap, at Γ in this cell's folded zone, is weak: its Kane energy 2|p|²/m is 0.31 eV, as a mean over polarisations (0.46 across c and 0.01 along c). That is summed over the 2 transitions within about 0.03 eV of the lowest. The first transition at that point whose mean Kane energy is 1 eV or more lies 2.22 eV higher.", "Some polarisation reaches 1 per μm at 1.05 eV, and at 1.32 eV all of them do, a spread of 0.27 eV. By axis, it is first reached at 1.05 eV across c and 1.32 eV along c.", "Up to 8 eV, the mean ε₂, smoothed by 0.1 eV, has peaks of 4.0 at 1.5 eV, 6.2 at 3.8 eV and 8.2 at 6.4 eV.", "Light of 589 nm lies above the direct gap, so the index there is the real part of a complex one, which we haven't tested and which can change fast with the wavelength. The mean index rises by 0.0038 from 656 to 486 nm, for an Abbe number of 331.4, which doesn't count, since the crystal absorbs at or near those wavelengths.", "Sunlight (AM1.5G) offers 45.9 mA/cm² above the band gap of 1.05 eV, of which a film 500 nm thick on a mirror, with no reflection at its front, absorbs 44.8. With only the radiative loss of a perfect absorber with that gap, a film's efficiency would be 31.1%. That is as uncertain as the absorption near the edge.", "The shift exceeds the gap that it corrects, so the strength of the absorption near the edge is uncertain. Where that absorption is strong, the index is uncertain too, even at long wavelengths. In a magnet one shift for all transitions is crude, and those within an ion's own shell, which colour many such crystals, are missing. Its magnetic order, with its orbitals, has less symmetry than the given structure, and so adds to any difference between polarisations. Domains, or warmth, would average that part out. With uranium, spin–orbit coupling could lower the edge by anything from almost nothing to about 1.2 eV, and no value from this spectrum is corrected for that. If p, d or f levels of uranium and Te form a band edge, spin–orbit coupling mixes them, which can brighten a weak or forbidden transition, though not one that parity forbids, and can shrink the spread between polarisations. r²SCAN+rVV10 misplaces the f levels of La and uranium, so the transitions from or to them are unreliable.", "The order of its spins splits polarisations that the given structure makes alike, so the spread of the onsets is unsure, and the birefringence may owe something to that order.", "The remaining notes are on the crystal's structure and ground state.", "The magnetic order is undecided, since the runs disagree on how the lowest states rank.", "In r²SCAN+rVV10, a gap as narrow as this crystal's is often half the real one, or less."]}, "run_times": {"this_property": ["HSE06 single point with band energies, with its SCF unconverged, 2 runs (16 atoms, 16 k-points, bands at 4 k-points, spin-polarised): 57 to 79 s each on 32 vCPUs (AMD EPYC).", "PBEsol+U single point, with its SCF unconverged (16 atoms, 6 k-points, spin-polarised): 7.7 min on 4 vCPUs (AMD EPYC).", "PBEsol+U single point, 2 runs (16 atoms, 6 k-points, spin-polarised): 11 s to 6.0 min each on 4 vCPUs (AMD EPYC).", "PBEsol+U search for the lowest filling of the orbitals (16 atoms, 6 k-points, spin-polarised, light settings): 4.3 min on 4 vCPUs (AMD EPYC).", "HSE06 single point with band energies (16 atoms, 16 k-points, bands at 4 k-points, spin-polarised): 9.8 min on 32 vCPUs (AMD EPYC).", "r²SCAN+rVV10 single point with independent-particle optics, with its SCF unconverged, 2 runs (16 atoms, 4×4×4 k-mesh, 153 empty bands, spin-polarised): 3.6 to 6.7 min each on 16 vCPUs (AMD EPYC).", "r²SCAN+rVV10 single point with independent-particle optics (16 atoms, 4×4×4 k-mesh, 153 empty bands, k·p interpolation between the k-points, spin-polarised): 26 min on 32 vCPUs (AMD EPYC).", "r²SCAN+rVV10 single point with independent-particle optics (16 atoms, 4×4×4 k-mesh, 1 k-point for the optics, 71 empty bands, spin-polarised): 18 min on 16 vCPUs (AMD EPYC).", "Together these used 29 vCPU-hours."]}}